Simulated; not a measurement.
{"formula": "InGeO3", "space_group": "P-31m", "property": "point defect", "of": {"defect": "C on O's site"}, "method": {"name": "r²SCAN supercell at one k-point, searched from several starting structures in PBEsol, corrected for its size, and set against HSE06's band edges", "program": "VASP 6.6.1, with our DFT code for the band edges and the permittivity, and pydefect 0.10.1 for the correction", "known_error": "Twenty-four acceptors' levels were 0.26 eV from measured ones on average, and mostly too deep; formation energies were 0.5 eV off for Schottky and Frenkel pairs, nearly all in halides, and a like calculation of neutral oxygen vacancies was 0.8 eV off."}, "notes": ["Charges from +4 to −2 were calculated, in a supercell of 80 atoms whose images lie 10.6 Å apart. There, at one mean-value k-point, away from Γ, VASP relaxed 24 defect structures with PBEsol, and then, with r²SCAN, the best at each charge that the defect held. A relaxation stops, often at its first step in the second functional, once it is predicted to gain under 4 meV more in the first or 8 meV in the second, and that gain is counted. One that runs out of steps may have up to 50 meV left. The size correction (after Kumagai and Oba) uses a static permittivity of 7.9 to 10.6 by axis.", "Only the nearest neighbours are listed, so longer bonds may be left out.", "The remaining notes are on the crystal's structure and ground state.", "The gap of an oxide of Zn, Cd, In or tetravalent Sn in r²SCAN is often half the real one."], "caution": "Some of these results are doubtful; see the notes after them.", "structure": {"cell": {"a": 5.316, "c": 5.959}, "sites": [["In", "2c", "1/3", "2/3", 0], ["Ge", "2e", 0, 0, 0.2967], ["O", "6k", 0.317, 0, 0.1973]], "relaxed_in": "r²SCAN", "starting_structure": "a calculated one from the Alexandria database"}, "values": {"stable_charges": null, "transition_levels": null, "formation_energy_with_fermi_level_at_valence_band_top_eV": null, "formation_energy_with_fermi_level_in_mid_gap_eV": null}, "ground_state": {"method": "r²SCAN", "program": "our DFT code", "energy_above_hull_meV_per_atom": 82, "magnetic_order": "none"}, "notes_on_the_results": {"notes": ["The band edges are HSE06's, by our DFT code, 2.7 eV apart. Aligned by the mean electrostatic potential, HSE06's valence-band top lies 0.55 eV below r²SCAN's, and its conduction-band bottom 0.25 eV above r²SCAN's, whose gap is 1.94 eV with the supercell's settings. Unless it is said below, a deep level stays put while those edges move, so its depth changes by that edge's shift.", "The defect's levels aren't settled, since at a charge of +4 the whole cell rearranged. Started from the same rearrangement, the perfect supercell gains nothing that matters in PBEsol, so the rearrangement is the defect's own, and reaches too far for this cell.", "The study goes on without counting those runs of the defect, so none of the numbers below is settled. As the Fermi level rises through the gap, the defect's charge goes from +4 to +3, then +2, then +1, then 0, then −1. (+4/+3) lies 0.60 eV above the valence-band top and 2.14 eV below the conduction-band bottom. (+3/+2) lies 0.98 eV above the valence-band top and 1.76 eV below the conduction-band bottom. (+2/+1) lies 1.14 eV above the valence-band top and 1.60 eV below the conduction-band bottom. (+1/0) lies 1.26 eV above the valence-band top and 1.48 eV below the conduction-band bottom. (0/−1) lies 2.15 eV above the valence-band top and 0.59 eV below the conduction-band bottom.", "At a charge of −1, with one unpaired electron and 76% of the atoms' spin on one C, it has 1 Ge at 1.86 Å and 2 In at 2.12 Å, where O had 1 Ge at 1.79 Å and 2 In at 2.16 Å. At a charge of 0, it has 1 O at 1.49 Å, 1 Ge at 1.92 Å and 2 In at 2.07 to 2.21 Å, where O had 1 Ge at 1.79 Å and 2 In at 2.16 Å, and lies 0.9 Å off the site, and one O atom has moved 0.7 Å towards the defect's site. At a charge of +1, with one unpaired electron and 54% of the atoms' spin on one C, it has 1 O at 1.41 Å, 1 Ge at 1.97 Å and 1 In at 2.13 Å, where O had 1 Ge at 1.79 Å and 2 In at 2.16 Å (of which 1 In is now 2.38 Å away), and lies 0.9 Å off the site, and one O atom has moved 0.7 Å towards the defect's site. At a charge of +2, it has 1 O at 1.19 Å, where O had 1 Ge at 1.79 Å and 2 In at 2.16 Å (of which 2 In are now 3.22 to 3.25 Å away and 1 Ge is now 3.40 Å away), and lies 1.5 Å off the site, and one Ge atom has moved 3.1 Å away from the defect's site. At a charge of +3, with one unpaired electron and 77% of the atoms' spin on one C, one O and one Ge, it has 1 O at 1.19 Å, where O had 1 Ge at 1.79 Å and 2 In at 2.16 Å (of which 2 In are now 3.75 to 4.03 Å away and 1 Ge is now 3.46 Å away), and lies 1.9 Å off the site, and one Ge atom has moved 3.0 Å away from the defect's site.", "Formation energy, not settled: 4.31 eV with the Fermi level in mid-gap (0.33 eV at the valence-band top and 3.72 eV at the conduction-band bottom), under the conditions of growth that favour the defect most, with chemical potentials, counted from the elements at 0 K, of 0.00 eV for C and −2.75 eV for O, in equilibrium with elemental C, elemental Ge, solid In₂O₃ from the Materials Project and solid In₂Ge₂O₇ from the Materials Project. These energies put the crystal 82 meV per atom above its competing phases of other formulas, so it is taken as level with them, which narrows the chemical potentials' range or fixes them.", "At a charge of +1 the defect can capture an electron from the conduction-band bottom, which frees 1.48 eV. Its luminescence isn't settled, since its levels aren't, so these numbers are only for information. The atoms then move, by 3.5 amu^½ Å in mass-weighted distance, and give 1.04 eV to phonons, so the emission peaks at 0.44 eV. Of that relaxation, 0.27 eV is the correction for the cell's size, mostly for the ions' polarisation beyond it. The motion and its forces are only those within the cell. By the forces that set off that motion, the phonons' mean energy is 76 meV, and so the Huang–Rhys factor is 14. That makes the band 0.66 eV wide at half its height in the cold, and 0.70 eV at 300 K. The two states' parabolas cross 0.05 eV up, which is the classical barrier to capture without light. Any error in HSE06's gap passes into these energies.", "At a charge of +4 at least one starting structure didn't settle, or rearranged the whole cell, and is left out.", "These further numbers aren't settled. Another state at a charge of +4 isn't counted, since the whole cell rearranged. If it is counted, then by r²SCAN's own states, at +4, +3, +2, +1, 0, −1 and −2, (+4/0) lies 1.28 eV below the conduction-band bottom. The formation energy in mid-gap is then 3.96 eV, under the conditions of growth that favour the defect most."]}, "run_times": {"this_property": ["Our DFT code, r²SCAN single point (10 atoms, 81 k-points): 6 s on 4 vCPUs (AMD EPYC).", "Our DFT code, HSE06 single point with band energies (10 atoms, 81 k-points, bands at 2 k-points): 32 s on 16 vCPUs (AMD EPYC).", "Our DFT code, r²SCAN single point with band energies (10 atoms, 180 k-points, bands at 4 k-points): 7 s on 4 vCPUs (AMD EPYC).", "Our DFT code, r²SCAN DFPT Γ-point phonons, permittivity and Born charges with their ground state (10 atoms, 5×5×5 k-mesh, further k-points of its own for the field's response): 1.7 min on 4 vCPUs (Intel Xeon 6975P-C).", "pydefect, finite-size charge corrections, 29 runs: 2 to 3 s each on 4 vCPUs (AMD EPYC), summing to 80 s.", "Its runs, timed or not, include those on the perfect crystal, and any on an element, but not those behind its hull of competing phases."]}}